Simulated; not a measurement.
{"material": "amorphous Ge₂₉In₁₉As₁₀Te₄₂", "family": "selector and phase-change alloys", "design": {"base": "Te", "second": "In", "second_percent": 19, "third": "Ge", "third_percent": 29, "fourth": "As", "fourth_percent": 10}, "nominal_atomic_percent": {"As": 10.0, "Ge": 29.0, "In": 19.0, "Te": 42.0}, "method": "One cell of this glass, which learned potentials quenched from the melt and DFT then relaxed. One cell's values scatter about the glass's. The melts were cooled under a load, which was chosen to bring six trial glasses near their measured densities. So fast a quench leaves more disorder than a real glass has, and the composition may really crystallise or unmix. VASP then calculated the cells in r²SCAN+rVV10 at one k-point, without spin. A cell counts as relaxed if no force is over 0.15 eV/Å. A learned potential proposes how the ions follow a strain or a field, and directions in which it slides are pinned. That can leave one cell's modulus a fifth too high. The moduli are Voigt's averages, an upper bound. Neighbours are counted within 0.4 Å of the sum of their covalent radii but not across four-membered rings, and their means are over the atoms. The mean bond length averages each kind of bond's median. The formation energy is from the elements' crystals and molecules, whose runs had their own cutoff and k-meshes, with no correction. The electrons' responses are plain r²SCAN's. The spectrum is of independent electrons on a finer mesh, with the empty bands raised by HSE06's shift. Tauc's line is fitted where α is 100,000 to 400,000 per cm. The index is at 1550 nm, from that spectrum alone. The index leaves out the defects' absorption, below the Tauc gap or under 0.25 eV in r²SCAN. A nearly gapless cell's index can be a fifth from the others'.", "check_against_measurements": {"summary": "Against measurements on chalcogenide films and glasses, this method's mean error, and its root-mean-square error in a change, were: density 3% low and 4% (32 cases, and 1 with no value); Young's modulus 14% low and 20% (32 cases); index 7% high and 11% (18 cases); dielectric constant κ 4% high and 24% (8 cases, and 2 with no value); Tauc gap 22% low and 29% (27 cases). Over amorphous materials of all sorts, they were 1% high and 2% for 50 bond lengths, and 1% high and 13% for 53 coordination numbers. Between like materials the Tauc gap did no better than predicting no change. There were too few cases to judge dielectric constant κ. No formation energy or thermal conductivity was compared.", "properties": {"density": {"bar": "met", "least_change_taken_as_resolved": "10%"}, "Young's modulus": {"bar": "missed, with an error in a change of 20%, against a bar of 13% and 44% for predicting no change", "least_change_taken_as_resolved": "22%"}, "refractive index": {"bar": "missed, with an error in a change of 11%, against a bar of 3.5% and 22% for predicting no change", "least_change_taken_as_resolved": "13%"}, "mean bond length": {"bar": "missed, with an error in a change of 2.7% among films, against a bar of 2% and 22% for predicting no change", "least_change_taken_as_resolved": "4%"}, "mean coordination number": {"bar": "missed, with an error in a change of 13% (15% among films), against a bar of 10% and 69% for predicting no change", "least_change_taken_as_resolved": "17%"}}, "failed": {"Tauc gap, between like materials": "an error in a change of 29%, against a bar of 9% and 24% for predicting no change"}}, "atoms_in_the_cell": {"As": 10, "Ge": 28, "In": 18, "Te": 41}, "density_g_per_cm3": 5.702, "youngs_modulus_gpa": 32.847, "mean_coordination": 3.216, "mean_bond_length_angstrom": 2.773, "formation_energy_ev_per_atom": -0.065, "bulk_modulus_gpa": 26.282, "shear_modulus_gpa": 12.715, "failures": [], "structure_from_the_learned_potential": {"cubic_cell_side_angstrom": 14.288, "positions_angstrom": {"As": [[12.212, 0.856, 9.462], [6.664, 9.448, 2.498], [10.467, 9.913, 4.055], [7.824, 7.256, 2.678], [5.983, 10.078, 4.811], [3.4, 11.126, 12.712], [7.543, 9.001, 6.434], [7.838, 3.65, 4.315], [8.72, 2.673, 11.104], [8.149, 12.497, 7.067]], "Ge": [[8.996, 8.061, 4.691], [4.318, 6.425, 4.837], [9.756, 0.795, 9.763], [5.291, 4.158, 10.679], [10.148, 11.319, 6.101], [5.124, 2.072, 12.141], [10.309, 2.651, 13.077], [8.811, 10.673, 2.432], [5.866, 6.813, 0.256], [12.998, 8.653, 7.125], [12.221, 12.629, 5.953], [6.889, 12.443, 4.958], [12.823, 10.492, 12.785], [2.332, 8.678, 11.521], [1.857, 11.381, 0.421], [8.769, 0.62, 7.466], [1.967, 7.489, 13.723], [0.118, 2.228, 1.066], [6.312, 5.449, 3.623], [12.37, 0.565, 7.007], [9.131, 3.856, 0.629], [3.866, 8.67, 9.523], [7.449, 2.29, 1.64], [13.52, 8.428, 9.657], [3.308, 1.177, 8.531], [8.751, 13.018, 13.617], [5.72, 7.002, 9.904], [3.214, 13.384, 11.635]], "In": [[12.203, 11.975, 9.391], [12.676, 13.344, 12.229], [13.672, 5.543, 2.039], [0.398, 1.484, 11.935], [3.222, 10.865, 6.041], [1.838, 5.413, 8.355], [0.713, 3.594, 4.952], [5.762, 2.344, 5.369], [10.301, 5.035, 2.745], [6.669, 11.282, 10.707], [2.919, 5.734, 2.488], [8.501, 4.627, 6.742], [7.186, 9.034, 13.589], [13.957, 9.926, 3.749], [5.11, 14.132, 1.799], [11.03, 6.368, 13.036], [0.991, 13.818, 3.81], [12.179, 3.54, 9.368]], "Te": [[7.277, 1.221, 13.371], [9.273, 12.67, 10.894], [0.101, 9.373, 0.45], [10.921, 0.339, 0.001], [1.274, 4.631, 0.199], [9.652, 4.796, 9.369], [6.799, 2.287, 8.019], [0.615, 6.537, 10.83], [8.313, 5.6, 13.138], [2.383, 8.094, 7.445], [3.698, 8.348, 1.29], [8.257, 13.199, 2.813], [3.577, 4.151, 6.066], [2.13, 1.934, 2.812], [5.276, 0.152, 10.269], [4.407, 6.163, 12.354], [6.313, 6.733, 6.952], [10.681, 6.214, 5.405], [0.617, 0.992, 6.423], [10.582, 9.583, 7.994], [9.824, 10.341, 0.039], [14.189, 11.167, 6.905], [12.602, 3.071, 3.12], [1.463, 13.855, 9.719], [2.632, 11.568, 2.986], [13.562, 4.862, 7.313], [0.638, 6.564, 4.293], [12.62, 12.963, 3.407], [5.43, 4.072, 1.477], [3.104, 1.012, 13.515], [5.875, 11.814, 13.497], [0.282, 13.438, 0.278], [4.442, 11.163, 8.968], [7.715, 8.632, 10.66], [0.488, 10.538, 10.798], [10.408, 1.815, 5.772], [2.701, 3.35, 10.141], [11.391, 8.63, 11.332], [11.652, 7.308, 1.351], [4.761, 13.985, 5.121], [12.5, 4.015, 12.302]]}}, "structure_relaxed_by_dft": {"cubic_cell_side_angstrom": 14.319, "positions_angstrom": {"As": [[12.25, 0.941, 9.485], [6.635, 9.384, 2.59], [10.45, 9.948, 4.153], [7.861, 7.215, 2.786], [5.95, 10.046, 4.889], [3.394, 11.19, 12.575], [7.495, 8.992, 6.561], [8.042, 3.659, 4.184], [8.701, 2.632, 10.963], [8.114, 12.483, 7.11]], "Ge": [[9.001, 8.074, 4.837], [4.396, 6.366, 4.815], [9.806, 0.764, 9.729], [5.577, 4.368, 10.772], [10.177, 11.423, 6.149], [5.265, 2.15, 12.138], [10.262, 2.644, 13.028], [8.772, 10.655, 2.491], [5.832, 6.828, 0.358], [12.947, 8.594, 7.154], [12.296, 12.706, 5.988], [6.812, 12.425, 5.018], [12.856, 10.553, 12.725], [2.358, 8.716, 11.549], [2.041, 11.317, 0.441], [8.754, 0.578, 7.468], [1.822, 7.512, 13.795], [14.215, 2.107, 1.163], [6.35, 5.311, 3.572], [12.417, 0.629, 7.046], [9.328, 3.922, 0.612], [3.708, 8.769, 9.42], [7.739, 2.32, 1.691], [13.516, 8.308, 9.706], [3.423, 1.157, 8.492], [8.906, 13.102, 13.601], [5.524, 7.057, 9.867], [3.343, 13.484, 11.596]], "In": [[12.309, 12.098, 9.323], [12.902, 13.435, 12.113], [13.607, 5.573, 2.048], [0.636, 1.802, 11.948], [3.169, 10.797, 6.059], [1.962, 5.368, 8.241], [0.716, 3.662, 4.893], [5.804, 2.298, 5.058], [10.182, 5.142, 2.949], [6.617, 11.499, 10.602], [2.941, 5.644, 2.453], [8.602, 4.554, 6.718], [6.96, 9.032, 13.533], [14.04, 9.976, 3.709], [5.142, 0.189, 1.753], [10.939, 6.33, 13.193], [1.032, 13.811, 3.978], [12.275, 3.624, 9.506]], "Te": [[7.133, 1.033, 13.607], [9.422, 12.69, 10.88], [0.025, 9.482, 0.409], [11.14, 0.381, 14.164], [1.162, 4.519, 0.245], [9.645, 4.697, 9.532], [6.812, 2.323, 7.829], [0.781, 6.507, 10.778], [8.216, 5.578, 13.195], [2.29, 8.099, 7.309], [3.596, 8.409, 1.31], [8.157, 13.178, 2.846], [3.562, 4.088, 5.982], [2.032, 1.849, 2.794], [5.482, 0.202, 10.243], [4.347, 6.176, 12.476], [6.339, 6.666, 7.0], [10.746, 6.394, 5.737], [0.637, 1.112, 6.478], [10.624, 9.732, 8.103], [9.642, 10.286, 0.024], [14.26, 11.125, 6.812], [12.547, 3.163, 3.26], [1.5, 13.962, 9.799], [2.573, 11.488, 3.248], [13.583, 4.916, 7.412], [0.6, 6.632, 4.277], [12.674, 13.076, 3.409], [5.409, 3.735, 1.582], [3.207, 1.048, 13.478], [5.758, 11.747, 13.565], [0.521, 13.469, 0.085], [4.274, 11.241, 8.773], [7.53, 8.628, 10.619], [0.428, 10.494, 10.702], [10.385, 1.719, 5.731], [3.027, 3.41, 10.074], [11.436, 8.529, 11.437], [11.587, 7.367, 1.44], [4.714, 13.935, 5.364], [12.496, 4.027, 12.408]]}}, "run_times": ["melt and quench on a learned NEP in LAMMPS, and an anneal on PET-MAD-S 1.6, 6 runs (97 to 103 atoms): 942 to 1,243 s each on 4 vCPUs (AMD EPYC).", "r²SCAN+rVV10 relaxation in VASP, 6 runs (97 to 103 atoms): 496 to 2,114 s each on 16 vCPUs (AMD EPYC, Intel Xeon).", "r²SCAN response to a field in VASP, with no result: 90 s on 16 vCPUs (AMD EPYC).", "r²SCAN+rVV10 elastic constants in VASP, 6 runs (97 to 103 atoms): 616 to 1,157 s each on 16 vCPUs (AMD EPYC, Intel Xeon).", "HSE06 levels in VASP, 4 runs (97 to 103 atoms): 142 to 275 s each on 16 vCPUs (AMD EPYC, Intel Xeon).", "r²SCAN optical spectrum in VASP, 4 runs (97 to 103 atoms): 495 to 608 s each on 16 vCPUs (AMD EPYC).", "r²SCAN response to a field in VASP, 3 runs (97 to 103 atoms): 2,502 to 4,949 s each on 16 vCPUs (AMD EPYC).", "r²SCAN+rVV10 force constants in VASP, 3 runs (97 to 103 atoms): 643 to 762 s each on 16 vCPUs (AMD EPYC, Intel Xeon)."]}